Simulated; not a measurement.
{"formula": "Sr3Au6Sn2Si", "space_group": "P-3m1", "property": "Bader charges", "method": {"name": "r²SCAN, with Bader's analysis of the density", "program": "our DFT code", "known_error": "In our tests on over 100 crystals, our DFT code's and VASP's mean charges of an element differed by 0.01 e in the median, and by about 0.3 e at most, in perchlorates, where our DFT code's match a calculation with all the electrons."}, "notes": ["A Bader charge is not an oxidation state: in a salt it's usually smaller, and in an alloy it also counts how the atoms share the space.", "Our own script averages the atoms' charges, and gives any maximum of the density on a bond between two like atoms of a non-metal or metalloid to those atoms.", "Electrons between the atoms, as in an electride, count as an atom's unless the density has a maximum there.", "The values leave out spin–orbit coupling."], "values": {"mean_charges_e": {"Sr": 1.47, "Au": -0.89, "Sn": -0.05, "Si": 1.06}, "mean_basin_volumes_Å3": {"Sr": 19.8, "Au": 28.4, "Sn": 34.1, "Si": 10.5}}, "structure": {"cell": {"a": 6.529, "c": 8.36}, "sites": [["Sr", "1a", 0, 0, 0], ["Sr", "2d", "1/3", "2/3", 0.3262], ["Au", "6i", 0.1747, 0.8253, 0.6732], ["Sn", "2d", "1/3", "2/3", 0.9181], ["Si", "1b", 0, 0, 0.5]], "relaxed_in": "r²SCAN", "starting_structure": "a calculated one from the Alexandria database"}, "ground_state": {"method": "r²SCAN", "program": "our DFT code", "energy_above_hull_meV_per_atom": 105, "magnetic_order": "none"}, "run_times": {"this_property": ["Our DFT code, r²SCAN single point with Bader charges (12 atoms, 288 k-points): 58 s on 4 vCPUs (Intel Xeon)."]}}